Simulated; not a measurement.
{"property": "binding of a point defect to a dislocation", "host": "GaSb", "host_structure": "zinc-blende", "dislocation": "90° Shockley partial", "burgers_vector": "1/6⟨112⟩, 2.50 Å long", "line": "⟨110⟩", "glide_plane": "{111}", "core": "Ga core", "form": "glide set, with the double-period reconstruction", "defect": "Au in place of Ga", "series": ["Substitutes for Ga, and its vacancy, at the 90° Shockley partial (Ga core; double period) in GaSb, by defect", "Au in place of Ga at the dislocations of GaSb, by dislocation"], "definition": "The defect's energy in the perfect crystal less that at its best place found at the core, each over the same cell without it, so that a positive value means attraction. The defect is defined by the atoms added and removed, and may take any shape. The main value has the Fermi level at the middle of each method's own gap, and on each side the charge that HSE06 makes stable there, among those found. The cores' own bands keep their filling.", "cell": "A periodic cell of 576 atoms, 17.3 Å long along the line, has two straight dislocations of opposite sign, joined by a ribbon of intrinsic stacking fault. Each lies 21 Å from the nearest other, and the cell was strained to cancel its mean stress, except along the line. The two cores are chemically unlike, and can carry opposite charges, which shifts each one's electrostatic potential. One dislocation takes the defect.", "method": "Plane-wave PAW DFT in our DFT code, at 0 K, with no vibrations or spin–orbit coupling. Every run has a cutoff of 330 eV (the middle of its fade, and below the program's default for many elements), with our DFT code's larger frozen core for Sb, and Gaussian smearing of 0.01 eV. r²SCAN relaxed the structures, at its own lattice. The values in HSE06 and a dielectric-dependent r²SCAN hybrid (6.4% exact exchange, which is 1/ε∞ in r²SCAN) are single points on those. Each supercell's energy follows our DFT code's search for lower electronic states, magnetic ones included. The reference is a perfect supercell of 576 atoms with the same length along the line. Forces are under 0.02 eV/Å, at the k-point (¼, ¼, ¼). Charged cells have Kumagai and Oba's correction, with r²SCAN's static permittivity (a mean of 16.8), and the two cells are aligned by the potential at the atoms farthest from the cores. A charge counts only where our own test finds its carriers bound to the defect, and not spread through the cell or along a core. A carrier that only a hybrid's own relaxation would trap is missed.", "search": "At the core the learned potential PET-MAD made 64 relaxations, from unlike sites and from random leaps. At each charge of the main search another learned potential relaxed 44 starts. DFT relaxed 33 structures: the lowest of those and some sites picked for their strain or bonding, and at other charges its own lowest and some with a bond opened, and some for their likeness to the crystal's best. The perfect crystal was searched likewise, with 6 in DFT.", "known_errors": "This kind of calculation missed its small check against measurements. In Si, r²SCAN binds neutral O 44% and neutral B 90% more strongly than measured, and neutral Au 53% more weakly, though measurements average over sites. A weaker check of sites, mostly against images of nitride alloys, passed with 9 of 10: in eight cases in GaN, AlN and diamond (four from one experiment) r²SCAN puts the solute on the observed side of the core, as its size alone would, and in GaN it picks the dislocation that gathers more Al, but not the one that gathers more Mg. Binding energies in other hosts, and the charge levels, are unchecked. In 15 repeats, a cell with 1.8 times the atoms changed r²SCAN's binding by 0.025 eV (3%) on average, and by up to 0.08 eV (20%) for a charged dopant in GaAs. In 5, a longer line changed it by 0.016 eV (1%) on average. In 29 random cases, two searches from different seeds, one twice as wide and neither with exchanges of atoms, gave main values within 0.05 eV in 25. For a vacancy and an interstitial in SiC they differed by 0.6 and 0.7 eV (19 and 66%). In 6 cases the energy at some charge differed by over 0.1 eV, so the other charges and the levels are less sure. On 67 bindings in 14 semiconductors, r²SCAN in VASP differed by 0.024 eV (2%) on average, and at most by 0.18 eV (43%), for Cu in InP. That leaves out five in which VASP ended in another spin state, and those in which it gave no value. In 58 tests of r²SCAN, PBEsol and RPBE on small cells, these settings gave forces within 0.5% of those at 600 eV with the default cores.", "doubts": ["Some of these results are doubtful; see the notes after them."], "charge": {"at_the_core": 0, "in_the_perfect_crystal": -2}, "binding_energy_eV": {"r²SCAN": 0.76, "HSE06": 0.78, "dielectric-dependent r²SCAN hybrid": 0.76}, "agreement": "All find attraction. They span 0.02 eV, or 3% of their mean size.", "by_charge": {"+2": {"r²SCAN at the core": "1 Ga + 3 Sb at 2.56–2.71 Å, 0.0 μB, but not stable while the clean core is neutral, so the core itself may hold these carriers", "r²SCAN in the perfect crystal": "leaves holes in a band"}, "+1": {"r²SCAN at the core": "1 Ga + 3 Sb at 2.55–2.71 Å, 0.9 μB, but not stable while the clean core is neutral, so the core itself may hold these carriers", "r²SCAN in the perfect crystal": "not calculated"}, "0": {"r²SCAN at the core": "1 Ga + 3 Sb at 2.55–2.72 Å, 0.0 μB", "r²SCAN in the perfect crystal": "4 Sb at 2.65–2.66 Å, 0.0 μB", "binding_eV": {"r²SCAN": 0.85, "HSE06": 1.1}}, "−1": {"r²SCAN at the core": "4 Sb at 2.67–2.69 Å, 1.0 μB, and metastable, as freeing carriers to a band gains 0.38 eV", "r²SCAN in the perfect crystal": "4 Sb at 2.64–2.66 Å, 1.0 μB"}, "−2": {"r²SCAN at the core": "4 Sb at 2.65–2.67 Å, 0.0 μB, and metastable, as freeing carriers to a band gains 0.36 eV", "r²SCAN in the perfect crystal": "4 Sb at 2.64 Å, 0.0 μB"}}, "charge_levels": {"about": "Transitions between the charges that count, in eV above the perfect crystal's valence edge, so with no shallow, hydrogen-like ones. HSE06 has only the charges that r²SCAN makes stable, or nearly so, in or near its gap, at the core or in the crystal. The core's are given only within the window in which the clean core stays neutral, as judged by the clean array's bands and by opening a bond to trap two carriers.", "r²SCAN": {"crystal's_gap": 0.42, "in_the_perfect_crystal": {"0/−1": 0.1, "−1/−2": 0.23}, "window": [0.07, 0.37], "at_the_core": "none found", "binding_eV_with_the_Fermi_level_at_the_window's_ends": [0.85, 0.44]}, "HSE06": {"crystal's_gap": 0.78, "in_the_perfect_crystal": {"0/−1": 0.14, "−1/−2": 0.31}, "window": [0.1, 0.68], "at_the_core": "none found", "binding_eV_with_the_Fermi_level_at_the_window's_ends": [1.1, 0.2]}}, "by_place": {"about": "r²SCAN's binding at each unlike place that it relaxed, with the charge 0 there and in the perfect crystal.", "columns": ["x from the core's middle (Å)", "y", "the clean site's volume (% over the crystal's)", "nearest atoms", "binding (eV)"], "rows": [[3.0, 0.3, -0.6, "1 Ga + 3 Sb at 2.55–2.72 Å", 0.85], [-3.1, 0.3, -1.6, "1 Ga + 3 Sb at 2.54–2.72 Å", 0.85], [0.7, 0.2, -3.6, "1 Ga + 3 Sb at 2.59–2.75 Å", 0.65], [-0.8, 0.2, -4.4, "1 Ga + 3 Sb at 2.58–2.75 Å", 0.64], [-0.1, -3.3, 6.4, "4 Sb at 2.69–2.71 Å", 0.54], [-3.9, -3.3, 4.5, "4 Sb at 2.68–2.70 Å", 0.3], [3.8, -3.4, 3.5, "4 Sb at 2.67–2.71 Å", 0.21], [10.0, -10.5, 0.1, "4 Sb at 2.64–2.66 Å", 0.1, "between the dislocations"], [2.4, 3.9, -5.5, "4 Sb at 2.61–2.67 Å", -0.1], [3.8, -3.5, 3.5, "4 Sb at 2.64–2.70 Å", -0.11]]}, "structures_in_r²SCAN": {"about": "Of the main states. Atoms are given in Å from the guest, with z along the line, and at the core y normal to {111}. The crystal's nearest neighbours are 2.66 Å apart. A Löwdin charge depends on its basis, and suits only a comparison of the two places.", "clean_core": {"period_ang": 8.67, "in_8.67_ang_of_line": {"rings_of_3_4_5_or_7_atoms": {"5": 4, "7": 8}, "atoms_without_their_four_usual_neighbours": {"Ga bonded to 1 Ga and 3 Sb": 4}}, "shortest_and_longest_bonds_ang": {"Ga–Sb": [2.61, 2.79], "Ga–Ga": [2.49, 2.5]}, "least_and_greatest_bond_angle_deg": [91, 135]}, "at_the_core": {"ang_from_the_core's_middle": 3.0, "side": "level with its middle", "clean_site's_Voronoi_volume_percent_over_the_crystal's": -0.6, "clean_site's_neighbours": {"Ga": 1, "Sb": 3}, "electron's_potential_energy_at_the_clean_site_over_the_far_atoms'_eV": 0.56, "nearest_atoms": "1 Ga + 3 Sb at 2.55–2.72 Å", "ang_off_its_site": 0.14, "host_atoms_that_moved_over_0.3_bonds": 0, "Lowdin_charge_e": 0.58, "moment_added_to_the_cell_muB": 0.0, "atoms": ["Au 0.00 0.00 0.00", "Ga -2.13 0.16 1.38", "Sb 1.29 -1.15 2.00", "Sb 0.42 2.62 -0.29", "Sb 1.26 -0.97 -2.20", "Sb -3.54 -0.95 -0.66", "Ga -0.63 3.58 1.91", "Ga 0.25 -0.20 4.22", "Ga 3.81 -0.20 1.90", "Ga -0.63 3.48 -2.52", "Ga 0.93 -3.77 1.94", "Ga 0.96 -3.61 -2.37", "Sb -3.05 2.62 1.86", "Ga 2.95 3.37 -0.26", "Ga 3.82 -0.19 -2.39", "Sb -2.24 -1.03 3.80", "Ga 0.31 -0.19 -4.52", "Sb 0.52 2.47 4.03", "Sb -3.09 2.57 -2.55", "Ga -3.11 -3.59 -0.33"]}, "in_the_perfect_crystal": {"nearest_atoms": "4 Sb at 2.64 Å", "ang_off_its_site": 0.0, "host_atoms_that_moved_over_0.3_bonds": 0, "Lowdin_charge_e": 0.54, "moment_added_to_the_cell_muB": 0.0, "charge_correction_eV": 0.17, "atoms": ["Au 0.00 0.00 0.00", "Sb 1.25 -0.88 2.15", "Sb 0.00 2.64 0.00", "Sb 1.25 -0.88 -2.15", "Sb -2.49 -0.88 0.00", "Ga 0.05 -0.04 4.32", "Ga 0.05 -0.04 -4.32", "Ga -3.76 -0.04 -2.13", "Ga -1.22 3.56 2.13", "Ga -1.22 3.56 -2.13", "Ga -3.76 -0.04 2.13", "Ga 2.46 3.56 0.00", "Ga -2.54 -3.50 0.00", "Ga 3.73 -0.04 2.20", "Ga 1.28 -3.50 -2.20", "Ga 1.28 -3.50 2.20", "Ga 3.73 -0.04 -2.20"]}}, "notes_on_the_results": {"doubts": ["Our DFT code warned of gap_may_close in HSE06 and the dielectric-dependent r²SCAN hybrid."]}, "run_times": ["r²SCAN relaxation of the host alone in the dipole's cell, with a search for lower electronic states, in our DFT code (576 atoms): 64 s on one H100.", "a search of a defect's sites and shapes, with the learned potential PET-MAD, 2 runs (576 atoms): 199 to 228 s each on 16 vCPUs (AMD EPYC).", "r²SCAN relaxation of the defect in the dipole's cell, with a search for lower electronic states, in our DFT code, 33 runs (576 atoms): 79 to 538 s each on one H100.", "relaxations with a learned potential, and not DFT, 9 runs (576 atoms): 4 to 8 s each on one shared H100.", "HSE06 single point of the defect in the dipole's cell, with a search for lower electronic states, in our DFT code, 4 runs (576 atoms): 163 to 174 s each on one H100.", "HSE06 single point of the host alone in the dipole's cell, with a search for lower electronic states, in our DFT code (576 atoms): 132 s on one H100.", "r²SCAN relaxation of carriers that the clean core traps, in the dipole's cell, with a search for lower electronic states, in our DFT code, 2 runs (576 atoms): 65 to 146 s each on one H100.", "HSE06 single point of carriers that the clean core traps, in the dipole's cell, with a search for lower electronic states, in our DFT code (576 atoms): 147 s on one H100.", "dielectric-dependent r²SCAN hybrid single point of the defect in the dipole's cell, with a search for lower electronic states, in our DFT code (576 atoms): 181 s on one H100.", "dielectric-dependent r²SCAN hybrid single point of the host alone in the dipole's cell, with a search for lower electronic states, in our DFT code (576 atoms): 180 s on one H100.", "r²SCAN relaxation of the host alone in the perfect supercell, with a search for lower electronic states, in our DFT code (576 atoms): 57 s on one H100.", "r²SCAN relaxation of the defect in the perfect supercell, with a search for lower electronic states, in our DFT code, 6 runs (576 atoms): 79 to 133 s each on one H100.", "HSE06 single point of the defect in the perfect supercell, with a search for lower electronic states, in our DFT code, 3 runs (576 atoms): 164 to 218 s each on one H100.", "HSE06 single point of the host alone in the perfect supercell, with a search for lower electronic states, in our DFT code (576 atoms): 136 s on one H100.", "dielectric-dependent r²SCAN hybrid single point of the defect in the perfect supercell, with a search for lower electronic states, in our DFT code (576 atoms): 179 s on one H100.", "dielectric-dependent r²SCAN hybrid single point of the host alone in the perfect supercell, with a search for lower electronic states, in our DFT code (576 atoms): 161 s on one H100."]}